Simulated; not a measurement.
{"material": "amorphous Si₃N₄ on monolayer WS₂", "family": "amorphous insulators on monolayer channels", "design": {"channel": "WS2", "host": "Si", "guest": "Si", "share": 0.3, "nitrogen": 1}, "what": "one periodic stack of amorphous Si₃N₄ and monolayer WS₂, with two interfaces", "formula": "W12H8N88S24Si64", "method": "A stack is periodic, with one perfect trigonal prismatic sheet of 12 formula units between the two faces of a film of the insulator. The film was melted and quenched alone by the learned potential PET-MAD, with every mass set to 25 u, and four hydrogens on each face, which extra anions balance (two H₂O in an oxide). Restraints kept it within 21 Å, the anions apart, and each hydrogen on an anion near its face. That potential, with D3's dispersion, laid the sheet on the film and set the stack's height. Then r²SCAN+rVV10 relaxed its atoms for up to about eight steps at Γ, and r²SCAN at one other k-point lined up the sheet and the film's middle by the potentials at their atoms. The insulator's edges are medians over 4 cells of the glass alone, which PET-MAD quenched and r²SCAN relaxed. They are from PBE0 with 1/ε∞ of exact exchange, in one snapshot of PET-MAD's zero-point and 300 K vibrations. The sheet is cut from the 2H crystal, as r²SCAN+rVV10 relaxes that. Its edges are the free sheet's in HSE06, each moved as spin–orbit coupling moves r²SCAN's. The code is our DFT code, but for the crystal, the spin–orbit shifts and the glass's ε∞, which are VASP's.", "check_against_measurements": {"summary": "This method failed its check, against 20 barriers for holes by photoemission on MoS₂ and WS₂ of one or more layers. A change of insulator was 1.31 eV off (root mean square), where 0.5 was allowed and predicting no change gives 1.28. The values were 1.0 eV off, and the worst, one each of TiO₂ and ZnO, 2.5 eV. Three changes of channel on silica were 0.95 eV off, against 0.57. Six conduction edges by internal photoemission were from 0.4 eV too low to 1.4 eV too high. These figures are from before hydrogen was tethered to the anions in the melt. The channel's gap, which the barrier for electrons subtracts, is unchecked, as are the density, the permittivity and the bonds.", "properties": {}}, "caveats": ["The barriers rest on the dipoles of the film's faces, which the potential and the assumed amount of hydrogen set, and the standard errors leave that out. The potential feels no long-range field, and nothing keeps a film unpolarised. So a stack's barriers are for the film's middle, between faces whose own can differ by 2 eV. An insulator that is grown on a sheet may meet it quite differently, and its screening of the sheet's gap isn't included.", "A stack has a gap if r²SCAN gives it over 0.3 eV at its one k-point. The others are averaged in, and the mean is unsound if they are the majority.", "By our own rule, a cell is partly crystallised if its cations' strongest Bragg peak is over half a perfect crystal's. Glassy ones have 0.15 to 0.4 of it, and some lie between.", "The hybrid's gaps of these glasses can miss those of real films by about 2 eV either way. Silica's is 9.9 eV against a measured 8.9 (Afanas'ev and Stesmans, 2000).", "The quick quench leaves defects in some films, such as molecules of water, or silicon with under four anions."], "this_stack": {"electron_barrier_ev": 0.659, "hole_barrier_ev": 1.906, "r2scan_gap_at_one_k_point_ev": 2.073}, "mean_of_all_stacks": {"electron_barrier_ev": 1.307, "hole_barrier_ev": 1.258, "percent_with_a_gap": 62.5}, "partly_crystallised": false, "strongest_bragg_peak_of_the_cations": 0.242, "closest_pair_across_without_hydrogen": {"atoms": "S–N", "angstrom": 3.05}, "hydrogens_on_no_anion": 0, "oxygens_with_two_or_more_hydrogens": 0, "silicons_with_under_four_anions": 3, "quench_ps": 13.8, "structure_from_learned_potential": {"lattice_angstrom": [[10.97, 0.0, 0.0], [-5.485, 9.5, 0.0], [0.0, 0.0, 27.404]], "sites_fractional": [["W", 0.1487, 0.651, 0.0521], ["S", 0.8178, 0.3187, 0.9968], ["S", 0.8156, 0.3182, 0.1096], ["W", 0.315, 0.9835, 0.0521], ["S", 0.9819, 0.6505, 0.995], ["S", 0.9822, 0.6515, 0.1093], ["W", 0.1476, 0.1491, 0.051], ["S", 0.816, 0.8176, 0.9946], ["S", 0.8147, 0.8168, 0.1087], ["W", 0.3158, 0.4847, 0.0512], ["S", 0.9814, 0.1513, 0.9947], ["S", 0.9825, 0.1498, 0.1088], ["W", 0.4826, 0.8179, 0.0513], ["S", 0.1479, 0.4839, 0.995], ["S", 0.1506, 0.4852, 0.1091], ["W", 0.4819, 0.3168, 0.0512], ["S", 0.1491, 0.9831, 0.9944], ["S", 0.1485, 0.9844, 0.1089], ["W", 0.6484, 0.6504, 0.0515], ["S", 0.3152, 0.317, 0.9939], ["S", 0.3133, 0.3155, 0.1068], ["W", 0.8153, 0.9839, 0.0517], ["S", 0.4826, 0.6511, 0.9941], ["S", 0.4822, 0.6516, 0.108], ["W", 0.6486, 0.1502, 0.0527], ["S", 0.3152, 0.8175, 0.9947], ["S", 0.3163, 0.8175, 0.1089], ["W", 0.8157, 0.4852, 0.0525], ["S", 0.4815, 0.1491, 0.9955], ["S", 0.4816, 0.1517, 0.1092], ["W", 0.9823, 0.8172, 0.0519], ["S", 0.6496, 0.4835, 0.9945], ["S", 0.6468, 0.4834, 0.1084], ["W", 0.9833, 0.3175, 0.0527], ["S", 0.6495, 0.9856, 0.9946], ["S", 0.6487, 0.9831, 0.109], ["Si", 0.9671, 0.0861, 0.6385], ["N", 0.1891, 0.3842, 0.3638], ["N", 0.5826, 0.8232, 0.8356], ["N", 0.9122, 0.7429, 0.7538], ["Si", 0.6554, 0.4489, 0.33], ["Si", 0.9572, 0.8894, 0.3234], ["N", 0.5351, 0.2534, 0.3311], ["N", 0.1274, 0.8506, 0.6866], ["N", 0.1062, 0.5893, 0.3258], ["N", 0.9318, 0.9088, 0.6344], ["N", 0.6947, 0.479, 0.3964], ["Si", 0.7426, 0.7653, 0.6378], ["N", 0.7715, 0.4284, 0.5843], ["N", 0.9315, 0.3152, 0.5296], ["Si", 0.599, 0.6825, 0.3276], ["Si", 0.7137, 0.9332, 0.3628], ["N", 0.3099, 0.3158, 0.284], ["N", 0.8411, 0.8945, 0.7923], ["Si", 0.8578, 0.1349, 0.5375], ["Si", 0.1257, 0.161, 0.5037], ["N", 0.3326, 0.1547, 0.6851], ["Si", 0.6525, 0.9702, 0.61], ["Si", 0.0757, 0.6087, 0.4511], ["N", 0.5836, 0.3945, 0.2598], ["N", 0.8329, 0.0893, 0.5992], ["N", 0.9088, 0.564, 0.6749], ["Si", 0.2395, 0.4261, 0.4243], ["N", 0.3552, 0.8342, 0.2834], ["Si", 0.0762, 0.8747, 0.6294], ["N", 0.2936, 0.6133, 0.8155], ["N", 0.1821, 0.0363, 0.4039], ["Si", 0.1121, 0.4287, 0.5224], ["Si", 0.5421, 0.4469, 0.7978], ["Si", 0.9964, 0.3229, 0.6993], ["Si", 0.3714, 0.4185, 0.5586], ["N", 0.9503, 0.0627, 0.5094], ["N", 0.9329, 0.1371, 0.6942], ["Si", 0.0048, 0.8873, 0.7933], ["N", 0.2275, 0.0786, 0.4984], ["N", 0.8177, 0.2761, 0.694], ["Si", 0.4172, 0.7843, 0.8266], ["Si", 0.6161, 0.4209, 0.6123], ["Si", 0.6177, 0.5519, 0.2276], ["N", 0.675, 0.7377, 0.6977], ["Si", 0.7521, 0.0941, 0.7062], ["Si", 0.7218, 0.3713, 0.81], ["Si", 0.4648, 0.8834, 0.3349], ["Si", 0.7589, 0.7475, 0.7535], ["N", 0.1811, 0.8007, 0.4431], ["N", 0.1637, 0.2336, 0.4405], ["N", 0.1854, 0.9924, 0.7732], ["N", 0.6539, 0.2165, 0.8987], ["N", 0.8389, 0.5663, 0.3084], ["N", 0.8265, 0.1024, 0.8528], ["Si", 0.7472, 0.9731, 0.8133], ["N", 0.0135, 0.7247, 0.5939], ["Si", 0.2679, 0.9362, 0.4898], ["N", 0.4233, 0.5185, 0.4365], ["Si", 0.5032, 0.6844, 0.566], ["Si", 0.5248, 0.0329, 0.7772], ["Si", 0.2108, 0.6708, 0.2748], ["Si", 0.5599, 0.1299, 0.3615], ["N", 0.6132, 0.9709, 0.67], ["Si", 0.4549, 0.316, 0.7063], ["N", 0.3988, 0.4412, 0.6937], ["N", 0.3233, 0.7743, 0.6361], ["Si", 0.2844, 0.167, 0.4422], ["N", 0.1592, 0.5008, 0.4622], ["Si", 0.5279, 0.6605, 0.4777], ["N", 0.3264, 0.0765, 0.2585], ["Si", 0.095, 0.6792, 0.5503], ["N", 0.1454, 0.56, 0.5677], ["N", 0.6173, 0.4142, 0.8463], ["Si", 0.7721, 0.405, 0.6981], ["Si", 0.964, 0.4696, 0.7809], ["N", 0.5333, 0.7801, 0.356], ["Si", 0.3418, 0.9063, 0.5919], ["N", 0.8775, 0.3908, 0.8356], ["Si", 0.9757, 0.618, 0.3496], ["Si", 0.0109, 0.6979, 0.7179], ["N", 0.0942, 0.6439, 0.7598], ["Si", 0.915, 0.6824, 0.2518], ["N", 0.9496, 0.5261, 0.4061], ["Si", 0.5346, 0.9472, 0.5147], ["N", 0.5544, 0.6332, 0.2681], ["Si", 0.7745, 0.4012, 0.4232], ["N", 0.5106, 0.5575, 0.5313], ["Si", 0.5642, 0.2078, 0.4599], ["N", 0.8021, 0.4495, 0.7582], ["N", 0.8638, 0.0224, 0.411], ["Si", 0.2624, 0.9954, 0.7184], ["N", 0.7192, 0.6084, 0.6167], ["N", 0.3902, 0.9178, 0.8184], ["Si", 0.2057, 0.8986, 0.3878], ["Si", 0.0429, 0.0847, 0.3983], ["N", 0.636, 0.0331, 0.338], ["Si", 0.15, 0.2444, 0.315], ["N", 0.3872, 0.9658, 0.3695], ["Si", 0.2953, 0.164, 0.6253], ["N", 0.031, 0.2903, 0.2927], ["Si", 0.4356, 0.8524, 0.6895], ["N", 0.7153, 0.3545, 0.4846], ["N", 0.3881, 0.6886, 0.7229], ["Si", 0.5249, 0.2192, 0.8633], ["N", 0.4564, 0.2807, 0.4393], ["N", 0.5879, 0.6056, 0.7736], ["N", 0.1391, 0.4407, 0.6605], ["N", 0.2449, 0.9972, 0.6056], ["N", 0.2036, 0.3293, 0.5323], ["N", 0.45, 0.4858, 0.1997], ["N", 0.2474, 0.8319, 0.5387], ["N", 0.6655, 0.217, 0.4104], ["Si", 0.5019, 0.6137, 0.7186], ["N", 0.4662, 0.3058, 0.7656], ["N", 0.7775, 0.8313, 0.3358], ["N", 0.1607, 0.2092, 0.6301], ["N", 0.2568, 0.5424, 0.2695], ["Si", 0.7729, 0.2145, 0.8574], ["N", 0.1141, 0.7399, 0.2449], ["N", 0.4101, 0.9712, 0.7249], ["N", 0.6735, 0.0184, 0.7622], ["N", 0.0717, 0.4096, 0.7542], ["N", 0.4319, 0.3222, 0.5942], ["N", 0.4691, 0.7612, 0.5157], ["N", 0.6138, 0.1882, 0.8118], ["Si", 0.263, 0.3903, 0.6514], ["N", 0.9802, 0.5806, 0.5054], ["Si", 0.2329, 0.5884, 0.6208], ["N", 0.4548, 0.0347, 0.4833], ["Si", 0.7939, 0.9507, 0.4689], ["Si", 0.1347, 0.4529, 0.3179], ["Si", 0.3809, 0.4942, 0.2563], ["Si", 0.2589, 0.909, 0.2607], ["Si", 0.8652, 0.5867, 0.6166], ["N", 0.5389, 0.5129, 0.3479], ["Si", 0.2193, 0.5895, 0.7564], ["Si", 0.5292, 0.4533, 0.4078], ["N", 0.7856, 0.6221, 0.2107], ["N", 0.7108, 0.0305, 0.5021], ["N", 0.9631, 0.8567, 0.2636], ["N", 0.6115, 0.3649, 0.6728], ["Si", 0.4224, 0.2402, 0.2818], ["N", 0.3561, 0.5334, 0.6049], ["N", 0.6349, 0.8036, 0.6017], ["N", 0.3547, 0.125, 0.8663], ["N", 0.6897, 0.7788, 0.4606], ["Si", 0.2549, 0.9888, 0.8314], ["N", 0.5217, 0.9839, 0.5767], ["N", 0.0479, 0.0741, 0.3355], ["N", 0.0514, 0.8046, 0.3519], ["Si", 0.84, 0.4122, 0.5282], ["N", 0.0788, 0.8776, 0.8481], ["H", 0.406, 0.3954, 0.1802], ["H", 0.9017, 0.8817, 0.2431], ["H", 0.0035, 0.2788, 0.2571], ["H", 0.6512, 0.3635, 0.2472], ["H", 0.0382, 0.8577, 0.8821], ["H", 0.68, 0.2535, 0.933], ["H", 0.2298, 0.55, 0.8426], ["H", 0.5909, 0.7356, 0.8397]]}, "structure_after_r2scan": {"lattice_angstrom": [[10.97, 0.0, 0.0], [-5.485, 9.5, 0.0], [0.0, 0.0, 27.404]], "sites_fractional": [["W", 0.1387, 0.6514, 0.0526], ["S", 0.8092, 0.3207, 0.9974], ["S", 0.8061, 0.3184, 0.1106], ["W", 0.3047, 0.9844, 0.0524], ["S", 0.9717, 0.651, 0.9954], ["S", 0.9731, 0.6523, 0.1103], ["W", 0.1372, 0.1495, 0.0515], ["S", 0.8056, 0.8181, 0.995], ["S", 0.8047, 0.8178, 0.1097], ["W", 0.306, 0.4856, 0.0519], ["S", 0.9712, 0.1518, 0.9949], ["S", 0.9723, 0.1496, 0.1098], ["W", 0.4726, 0.8188, 0.0517], ["S", 0.1384, 0.4846, 0.9953], ["S", 0.141, 0.4859, 0.1102], ["W", 0.4717, 0.3178, 0.052], ["S", 0.138, 0.9829, 0.9947], ["S", 0.1384, 0.9846, 0.1096], ["W", 0.6384, 0.6515, 0.0522], ["S", 0.305, 0.3178, 0.9944], ["S", 0.3022, 0.3155, 0.1079], ["W", 0.805, 0.9847, 0.0522], ["S", 0.4725, 0.6518, 0.9944], ["S", 0.4721, 0.653, 0.109], ["W", 0.6387, 0.1516, 0.0529], ["S", 0.3046, 0.8178, 0.9949], ["S", 0.3062, 0.8184, 0.1096], ["W", 0.806, 0.4861, 0.0533], ["S", 0.4714, 0.1507, 0.9956], ["S", 0.4712, 0.1515, 0.1098], ["W", 0.9718, 0.8176, 0.0526], ["S", 0.6397, 0.4846, 0.9951], ["S", 0.6374, 0.4842, 0.1093], ["W", 0.974, 0.3182, 0.0534], ["S", 0.6394, 0.9865, 0.9948], ["S", 0.6383, 0.9841, 0.1097], ["Si", 0.9688, 0.0873, 0.6385], ["N", 0.1897, 0.3817, 0.3637], ["N", 0.5848, 0.8232, 0.8362], ["N", 0.914, 0.7445, 0.7529], ["Si", 0.6584, 0.4478, 0.3288], ["Si", 0.9594, 0.8877, 0.3229], ["N", 0.5374, 0.2516, 0.3309], ["N", 0.1297, 0.8513, 0.6862], ["N", 0.1105, 0.5895, 0.326], ["N", 0.9327, 0.909, 0.6344], ["N", 0.6965, 0.4769, 0.3958], ["Si", 0.7445, 0.7663, 0.6378], ["N", 0.7731, 0.4298, 0.584], ["N", 0.9334, 0.3161, 0.5297], ["Si", 0.6026, 0.6827, 0.3265], ["Si", 0.7175, 0.9328, 0.3623], ["N", 0.3137, 0.3153, 0.2836], ["N", 0.8428, 0.8942, 0.7924], ["Si", 0.8601, 0.1358, 0.5374], ["Si", 0.1282, 0.1619, 0.5033], ["N", 0.3333, 0.155, 0.685], ["Si", 0.6546, 0.9712, 0.61], ["Si", 0.0786, 0.6091, 0.4506], ["N", 0.5887, 0.3945, 0.2603], ["N", 0.8352, 0.0896, 0.5992], ["N", 0.911, 0.5647, 0.6749], ["Si", 0.2416, 0.4258, 0.424], ["N", 0.3594, 0.8354, 0.283], ["Si", 0.0775, 0.8752, 0.6291], ["N", 0.2947, 0.6136, 0.8159], ["N", 0.1881, 0.0388, 0.4029], ["Si", 0.1142, 0.4293, 0.5222], ["Si", 0.5426, 0.4464, 0.7983], ["Si", 0.9979, 0.3234, 0.7], ["Si", 0.3727, 0.4191, 0.5585], ["N", 0.9526, 0.0643, 0.5092], ["N", 0.9336, 0.1374, 0.6943], ["Si", 0.0062, 0.8867, 0.7931], ["N", 0.2286, 0.0784, 0.498], ["N", 0.819, 0.2771, 0.6954], ["Si", 0.4186, 0.7835, 0.8279], ["Si", 0.6179, 0.4218, 0.6125], ["Si", 0.6218, 0.5504, 0.2271], ["N", 0.6762, 0.7385, 0.6976], ["Si", 0.7532, 0.0943, 0.7068], ["Si", 0.7232, 0.3717, 0.8101], ["Si", 0.4686, 0.8833, 0.3344], ["Si", 0.7602, 0.7478, 0.7534], ["N", 0.183, 0.8011, 0.4428], ["N", 0.1662, 0.2336, 0.4404], ["N", 0.1864, 0.9913, 0.773], ["N", 0.6528, 0.2108, 0.8984], ["N", 0.8425, 0.5659, 0.308], ["N", 0.8289, 0.1016, 0.8532], ["Si", 0.7488, 0.9724, 0.814], ["N", 0.0159, 0.7252, 0.5937], ["Si", 0.2694, 0.9365, 0.4894], ["N", 0.4262, 0.5193, 0.4363], ["Si", 0.5045, 0.6848, 0.5661], ["Si", 0.5258, 0.032, 0.777], ["Si", 0.2152, 0.6716, 0.2747], ["Si", 0.5634, 0.1296, 0.361], ["N", 0.6152, 0.9717, 0.6701], ["Si", 0.4562, 0.3167, 0.7064], ["N", 0.4007, 0.4422, 0.6935], ["N", 0.3253, 0.7749, 0.636], ["Si", 0.2875, 0.168, 0.4419], ["N", 0.1611, 0.5005, 0.4622], ["Si", 0.53, 0.6606, 0.4777], ["N", 0.3306, 0.0775, 0.2569], ["Si", 0.0974, 0.6798, 0.5499], ["N", 0.1479, 0.5607, 0.5675], ["N", 0.6168, 0.4115, 0.8466], ["Si", 0.774, 0.4069, 0.6986], ["Si", 0.9657, 0.4706, 0.7813], ["N", 0.5367, 0.7797, 0.3552], ["Si", 0.3436, 0.9073, 0.5918], ["N", 0.8779, 0.3876, 0.835], ["Si", 0.9791, 0.6185, 0.3492], ["Si", 0.0136, 0.6988, 0.7178], ["N", 0.0964, 0.6451, 0.7596], ["Si", 0.9188, 0.6813, 0.251], ["N", 0.9519, 0.5266, 0.4059], ["Si", 0.536, 0.9478, 0.5145], ["N", 0.5585, 0.6335, 0.2669], ["Si", 0.7774, 0.4004, 0.4226], ["N", 0.5122, 0.5579, 0.5314], ["Si", 0.5662, 0.2086, 0.4596], ["N", 0.8045, 0.4531, 0.7587], ["N", 0.8662, 0.0223, 0.4107], ["Si", 0.2638, 0.9961, 0.718], ["N", 0.7214, 0.609, 0.6171], ["N", 0.3906, 0.9165, 0.8182], ["Si", 0.2094, 0.8994, 0.387], ["Si", 0.0462, 0.085, 0.398], ["N", 0.6399, 0.033, 0.3382], ["Si", 0.153, 0.2427, 0.3143], ["N", 0.391, 0.9649, 0.3694], ["Si", 0.2965, 0.1645, 0.6252], ["N", 0.0351, 0.2899, 0.2915], ["Si", 0.4375, 0.8527, 0.6894], ["N", 0.7183, 0.3545, 0.4843], ["N", 0.3889, 0.6883, 0.7228], ["Si", 0.5255, 0.2174, 0.8631], ["N", 0.459, 0.2825, 0.4395], ["N", 0.5892, 0.6052, 0.7734], ["N", 0.1391, 0.4406, 0.6604], ["N", 0.2458, 0.9979, 0.6052], ["N", 0.2054, 0.3301, 0.5324], ["N", 0.4531, 0.481, 0.1994], ["N", 0.2499, 0.8328, 0.5386], ["N", 0.6673, 0.2166, 0.4104], ["Si", 0.5036, 0.6144, 0.7186], ["N", 0.4679, 0.3062, 0.7657], ["N", 0.7803, 0.83, 0.3357], ["N", 0.1621, 0.2103, 0.6305], ["N", 0.2602, 0.5425, 0.2691], ["Si", 0.7739, 0.2127, 0.8575], ["N", 0.1175, 0.7396, 0.2452], ["N", 0.4123, 0.9727, 0.7246], ["N", 0.6742, 0.0167, 0.7626], ["N", 0.074, 0.4113, 0.7545], ["N", 0.4335, 0.3232, 0.5944], ["N", 0.4714, 0.7616, 0.5157], ["N", 0.6147, 0.1879, 0.8113], ["Si", 0.2638, 0.391, 0.6517], ["N", 0.9824, 0.5808, 0.5052], ["Si", 0.2334, 0.5886, 0.6208], ["N", 0.4571, 0.0357, 0.4835], ["Si", 0.7969, 0.9521, 0.4688], ["Si", 0.1378, 0.4523, 0.3173], ["Si", 0.3846, 0.4936, 0.2556], ["Si", 0.2628, 0.9097, 0.2598], ["Si", 0.8677, 0.5876, 0.6164], ["N", 0.5434, 0.5144, 0.3476], ["Si", 0.2216, 0.5912, 0.757], ["Si", 0.5332, 0.455, 0.4071], ["N", 0.7896, 0.6199, 0.2097], ["N", 0.7124, 0.0294, 0.5027], ["N", 0.9648, 0.8554, 0.2631], ["N", 0.6132, 0.3661, 0.6731], ["Si", 0.4256, 0.2394, 0.2816], ["N", 0.3574, 0.534, 0.6052], ["N", 0.6363, 0.8042, 0.6018], ["N", 0.355, 0.123, 0.866], ["N", 0.6922, 0.7797, 0.4611], ["Si", 0.2563, 0.9861, 0.8312], ["N", 0.5237, 0.9849, 0.5768], ["N", 0.0512, 0.0732, 0.3355], ["N", 0.0542, 0.8047, 0.3517], ["Si", 0.8427, 0.4135, 0.5278], ["N", 0.0799, 0.8746, 0.8474], ["H", 0.4092, 0.3863, 0.1826], ["H", 0.9014, 0.8787, 0.2429], ["H", 0.0123, 0.2828, 0.2555], ["H", 0.6555, 0.3624, 0.2474], ["H", 0.0388, 0.8498, 0.8814], ["H", 0.6774, 0.2438, 0.9332], ["H", 0.2404, 0.5406, 0.8419], ["H", 0.594, 0.7361, 0.84]]}, "definitions": "The barrier for holes is the channel's valence edge less the insulator's, and that for electrons is the insulator's conduction edge less the channel's. By our own rule, the glass's valence edge passes over one filled level for every 20 anions, which in oxides usually puts it 0.2 to 0.7 eV under the highest, and with nitrogen can put it further. Its conduction edge passes over up to as many empty levels that are spread over fewer than ten atoms.", "run_times": ["r²SCAN and HSE06 on the channel in our DFT code, 2 runs (3 to 12 atoms): 22 to 28 s each on 16 vCPUs (AMD EPYC, Intel Xeon).", "melt, quench and vibrations of the glass with PET-MAD, 6 runs (133 atoms): 1,193 to 2,616 s each on 4 vCPUs (AMD EPYC, Intel Xeon).", "r²SCAN relaxation of the glass in our DFT code, 4 runs (133 atoms): 79 to 290 s each on 16 vCPUs (AMD EPYC, Intel Xeon).", "levels of the glass in our DFT code, once with HSE06 and twice with dielectric-dependent PBE0, 4 runs (133 atoms): 159 to 554 s each on 16 vCPUs (AMD EPYC).", "r²SCAN relaxation of the glass in our DFT code, with no result, 2 runs: 426 to 489 s each on 16 vCPUs (AMD EPYC, Intel Xeon).", "melt and quench of the film with PET-MAD, 16 runs (160 atoms): 2,621 to 3,256 s each on 4 vCPUs (AMD EPYC).", "relaxation of the sheet on the film with PET-MAD and D3, 16 runs (196 atoms): 550 to 832 s each on 4 vCPUs (AMD EPYC).", "r²SCAN+rVV10 relaxation of the stack in our DFT code, 16 runs (196 atoms): 64 to 168 s each on 16 vCPUs (AMD EPYC, Intel Xeon)."]}